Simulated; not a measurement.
{"formula": "Tl2PbPo2", "space_group": "R-3m", "property": "relaxed structure and formation energy", "method": {"name": "r²SCAN+rVV10", "program": "dft", "known_error": "On compounds with a large volume per atom in our tests, it missed measured formation enthalpies by 0.06 eV per atom and volumes by 1.7% on average."}, "notes": ["DFT took every step of the relaxation. No distortion of lower symmetry was looked for, except any that an order of spins or orbitals brings, so the crystal may be unstable against one.", "The hull is built from a list of measured and predicted phases of these elements, in the same method. Most of those were relaxed by a learned potential and then loosely by DFT, which in a few left the potential's cell as it was.", "Without spin–orbit coupling, which lowers free atoms of Tl, Pb, Bi and Po, the cohesive energy is too high.", "The density takes Po's mass number as 209.", "Nearly all the compounds of Po from which the hull is built are copies of like elements' compounds, so a missing competing phase is likelier than usual.", "Polonium has no stable isotope, so this crystal is radioactive.", "Without spin–orbit coupling, the gap in r²SCAN+rVV10 of a compound of Pb, Bi or Po can be far wider than the real one, as it is in PbTe and Bi₂Te₃.", "With spin–orbit coupling a gap in r²SCAN+rVV10 is usually too narrow, so it needn't be nearer the real one than the gap without."], "caution": "Some of these results are doubtful; see the notes after them.", "values": {"formation_energy_eV_per_atom": -0.271, "energy_above_hull_meV_per_atom": 35, "cohesive_energy_eV_per_atom": 2.81, "band_gap_eV": 0.54, "gap_is_direct": false, "least_direct_gap_eV": 0.83, "density_g_per_cm3": 9.58, "volume_Å3_per_atom": 35.83, "magnetic_order": "none", "formation_energy_with_spin_orbit_eV_per_atom": -0.173, "band_gap_with_spin_orbit_eV": 0.0, "states_at_fermi_level_with_spin_orbit_per_eV_per_atom": null, "dimensions_of_bonding": 3, "is_polar": false, "nearest_neighbours_Å": {"Tl–Po": 3.26, "Pb–Po": 3.32}, "neighbours": {"Tl": "3 Po at 3.26 Å and 3 Tl at 3.34 Å", "Pb": "6 Po at 3.32 Å [octahedron]", "Po": "3 Tl at 3.26 Å and 3 Pb at 3.32 Å"}, "lowest_mixture_of_other_formulas": [{"formula": "Tl4PbPo3", "space_group": "I4/mcm", "share_of_atoms": 0.8, "formation_energy_eV_per_atom": -0.3, "structure_is_by_analogy": true}, {"formula": "PbPo", "space_group": "Fm-3m", "share_of_atoms": 0.2, "formation_energy_eV_per_atom": -0.334}], "energy_above_that_mixture_meV_per_atom": 35}, "structure": {"cell": {"a": 4.791, "c": 27.035}, "sites": [["Tl", "6c", 0, 0, 0.2013], ["Pb", "3a", 0, 0, 0], ["Po", "6c", 0, 0, 0.4013]], "relaxed_in": "r²SCAN+rVV10", "before_relaxation": {"source": "a guess, made by putting other elements into another crystal's structure, with its cell estimated from like compounds, by learned potentials and a fit to DFT's volumes", "space_group": "C2/m", "cell": {"a": 8.226, "b": 4.776, "c": 10.258, "beta": 95.51}, "sites": [["Tl", "4i", 0.2932, 0, 0.6302], ["Pb", "2a", 0, 0, 0], ["Po", "4i", 0.3556, 0, 0.189]]}}, "notes_on_the_results": {"notes": ["The values with spin–orbit coupling rest on a further run, with no atom moved. All the others leave it out. In our tests on four compounds of Pb, formation energies lay 0.12 eV per atom below measured enthalpies on average without the coupling, and 0.03 below with it. Its states at the Fermi level have no value with spin–orbit coupling, since the mesh of k-points doesn't resolve so few.", "With a gap as narrow as this crystal's, r²SCAN+rVV10 can put the wrong valley lowest, as it does in Ge.", "The crystal's relaxation began in space group C2/m with 5 atoms in the primitive cell, and ended within 0.03 Å of the higher symmetry of space group R-3m.", "Started from a learned potential's guess instead, DFT relaxes the crystal into another form, which isn't clearly lower.", "The formation energy is relative to hcp Tl, fcc Pb and simple cubic Po.", "No other structure of this formula was found to lie lower.", "No moments survive from a start with parallel spins.", "The band gap is indirect, from the zone-boundary point k = (0, 0, 1.5) to the zone-boundary point k = (0, 0.5, 1). The least direct gap lies at the zone-boundary point k = (0, 0, 1.5). Here k is in the reciprocal axes of the conventional cell.", "With spin–orbit coupling it has no gap, as the valence and conduction bands touch."]}, "run_times": {"relaxation_and_ground_state": ["The learned potential PET-MAD, first guess at the structure, which DFT may not use (5 atoms): 11 s on 4 vCPUs (AMD EPYC).", "r²SCAN+rVV10 single point, 5 runs (5 atoms): from 7 s (192 k-points, light settings) to 46 s (50 k-points, spin-polarised) on 4 vCPUs, summing to 2.0 min.", "r²SCAN+rVV10 relaxation, 4 runs (5 atoms): from 30 s (240 k-points, 9 steps) to 89 s (108 k-points, 19 steps) on 16 vCPUs, summing to 3.1 min.", "r²SCAN+rVV10 relaxation, 5 runs (5 atoms): from 29 s (50 k-points, 6 steps) to 2.0 min (50 k-points, 25 steps) on 4 vCPUs (AMD EPYC), summing to 5.1 min.", "r²SCAN+rVV10 single point with band energies (5 atoms, 147 k-points, bands at 203 k-points): 12 s on 16 vCPUs (Intel Xeon).", "r²SCAN+rVV10 single point with band energies, 3 runs (5 atoms, 147 k-points): from 11 s (bands at 15 k-points) to 16 s (bands at 96 k-points) on 4 vCPUs (AMD EPYC), summing to 38 s.", "r²SCAN+rVV10+SOC single point with band energies (5 atoms, 72 k-points, bands at 11 k-points): 11 s on 16 vCPUs (AMD EPYC).", "r²SCAN+rVV10+SOC single point with density of states (5 atoms, 108 k-points, 864-point k-mesh for the density of states): 47 s on 16 vCPUs (AMD EPYC).", "Together these used 1.7 vCPU-hours."]}}